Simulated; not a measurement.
{"formula": "Tl2CaPtO6", "space_group": "P2_1/c", "property": "Bader charges", "method": {"name": "r²SCAN, with Bader's analysis of the density", "program": "our DFT code", "known_error": "In our tests on over 100 crystals, our DFT code's and VASP's mean charges of an element differed by 0.01 e in the median, and by about 0.3 e at most, in perchlorates, where our DFT code's match a calculation with all the electrons."}, "notes": ["A Bader charge is not an oxidation state: in a salt it's usually smaller, and in an alloy it also counts how the atoms share the space.", "Our own script averages the atoms' charges, and gives any maximum of the density on a bond between two like atoms of a non-metal or metalloid to those atoms.", "The values leave out spin–orbit coupling."], "caution": "The crystal's structure or ground state is in some doubt; see the notes after the results.", "structure": {"cell": {"a": 5.627, "b": 5.702, "c": 9.834, "beta": 124.52}, "sites": [["Tl", "4e", 0.2216, 0.0422, 0.7354], ["Ca", "2a", 0, 0, 0], ["Pt", "2d", 0.5, 0, 0.5], ["O", "4e", 0.1566, 0.1725, 0.4522], ["O", "4e", 0.2418, 0.7178, 0.4124], ["O", "4e", 0.3994, 0.0922, 0.2764]], "relaxed_in": "r²SCAN", "starting_structure": "a calculated one from the Alexandria database"}, "values": {"mean_charges_e": {"Tl": 1.5, "Ca": 1.6, "Pt": 1.71, "O": -1.05}, "mean_basin_volumes_Å3": {"Tl": 16.7, "Ca": 11.3, "Pt": 11.9, "O": 12.2}}, "ground_state": {"method": "r²SCAN", "program": "our DFT code", "energy_above_hull_meV_per_atom": 40, "magnetic_order": "none"}, "notes_on_the_results": {"notes": ["The remaining notes are on the crystal's structure and ground state.", "In r²SCAN, a gap as narrow as this crystal's is often half the real one, or less."]}, "run_times": {"this_property": ["Our DFT code, r²SCAN single point with Bader charges (20 atoms, 150 k-points): 10 s on 16 vCPUs (Intel Xeon)."]}}